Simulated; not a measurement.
{"formula": "AgRu(SO4)2", "space_group": "C2/m", "property": "band gap", "method": {"name": "HSE06, without phonons or spin–orbit coupling", "program": "dft", "known_error": "In our one test on a magnet of a 4d or 5d metal HSE06's gap was about 2 eV wider than the measured one, and in 44 magnetic insulators of 3d metals it missed by 0.7 eV on average."}, "notes": ["Whether the gap is direct is judged in the zone of the magnetic cell, which is twice as large as the crystal's primitive cell and folds its bands.", "An atomic sphere holds only a third to three quarters of a 4d or 5d ion's spin.", "The remaining notes are on the crystal's structure and ground state.", "r²SCAN can choose the wrong magnetic order, or give one to a crystal that really has none."], "caution": "The crystal's structure or ground state is in some doubt; see the notes after the results.", "values": {"band_gap_eV": 2.39, "gap_type": "direct", "least_direct_gap_eV": 2.39, "sizes_of_the_largest_moments_within_atomic_spheres_μB": {"Ru": 0.65}}, "structure": {"cell": {"a": 8.05, "b": 5.175, "c": 7.312, "beta": 89.38}, "sites": [["Ag", "2a", 0, 0, 0], ["Ru", "2c", 0, 0, 0.5], ["S", "4i", 0.3619, 0, 0.2859], ["O", "4i", 0.252, 0, 0.4476], ["O", "4i", 0.2829, 0, 0.1099], ["O", "8j", 0.0248, 0.2666, 0.7026]], "relaxed_in": "r²SCAN", "starting_structure": "a calculated one, made by putting other elements into a structure from the Materials Project or the Crystallography Open Database and relaxing it with the learned potential PET-OMat"}, "ground_state": {"method": "r²SCAN", "program": "dft", "energy_above_hull_meV_per_atom": 0, "band_gap_eV": 0.74, "magnetic_order": "antiferromagnetic"}, "notes_on_the_results": {"notes": ["The remaining notes are on the crystal's structure and ground state.", "The ground state leaves out spin–orbit coupling, which is strong on Ru, and can change or remove the moments, and with them the order and any gap."]}, "run_times": {"this_property": ["HSE06 single point with band energies (24 atoms, 30 k-points, bands at 6 k-points, spin-polarised): 73 s on 16 vCPUs (AMD EPYC)."]}}